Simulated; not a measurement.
{"formula": "Ga2Al3O8", "space_group": "C2/m", "property": "surface energy and work function", "of": {"face": "(1 1 0)", "termination": "O, with O at 0.20 Å and Ga at 0.35 Å beneath it as cut"}, "method": {"name": "r²SCAN on a slab", "program": "dft", "known_error": "In our r²SCAN tests on four faces of Fe and Ni, work functions were 0.25 to 1.0 eV too low, and Fe's mean surface energy matched measurement; other magnets' are untested."}, "notes": ["The slab was started in the crystal's magnetic order, and no other was tried at the face.", "The surface stress is rough: in our test on one face of a metal, it went from 0.8 to 1.9 N/m with the mesh and the thickness.", "The cut breaks 7.6 Al–O (1.87 Å) and 7.6 Ga–O (1.84 Å) bonds per nm², for the two new faces together.", "The slab is bare and stoichiometric. A learned potential (PET-OMat) chose its cut and starting positions, from which r²SCAN relaxed it. A reconstruction may have been missed, and no other thickness was tried.", "The remaining notes are on the crystal's structure and ground state.", "r²SCAN can give a metal moments that are too large, or that the real one lacks, and can choose the wrong order."], "caution": "The crystal's structure or ground state is in some doubt; see the notes after the results.", "values": {"surface_energy_J_per_m2": 1.63, "work_function_eV": 6.76, "tensile_surface_stress_averaged_over_directions_N_per_m": 0.2, "outer_atoms_move_out_from_slab_middle_A": {"O": 0.15}}, "structure": {"cell": {"a": 9.738, "b": 5.708, "c": 4.899, "beta": 111.75}, "sites": [["Ga", "4i", 0.3152, 0, 0.8567], ["Al", "2a", 0, 0, 0], ["Al", "4h", 0, 0.2595, 0.5], ["O", "4i", 0.1103, 0, 0.7439], ["O", "4i", 0.3874, 0, 0.2647], ["O", "8j", 0.1095, 0.2364, 0.2554]], "relaxed_in": "r²SCAN", "starting_structure": "a calculated one from the Alexandria database", "slab": {"atoms": 39, "thickness_A": 14.5, "surface_cell": {"a": 4.9, "b": 5.64, "gamma": 71.4}}}, "ground_state": {"method": "r²SCAN", "program": "dft", "energy_above_hull_meV_per_atom": 94, "magnetic_order": "ferromagnetic"}, "notes_on_the_results": {"notes": ["The remaining notes are on the crystal's structure and ground state.", "The crystal's carriers and moments are those of holes in its anions' p bands. A functional without exact exchange spreads such holes too far, and so can a hybrid on the same symmetric structure. A real crystal would probably trap them, on single anions or in bonds between two, and not be a magnetic metal."]}, "run_times": {"this_property": ["The learned potential PET-OMat, first guess at the structure, which DFT may not use (13 atoms): 13 s on 4 vCPUs (AMD EPYC).", "The learned potential PET-OMat, screening and relaxations of candidate slabs, 4 runs: from 72 s (at most 200 atoms, 2 faces) to 4.5 min (at most 96 atoms, 12 faces) on 16 vCPUs (AMD EPYC), summing to 9.2 min.", "r²SCAN relaxation in a fixed cell, 4 runs (spin-polarised, cell with vacuum): from 1.9 min (39 atoms, 56 k-points, 6 steps) to 3.1 min (39 atoms, 49 k-points, 11 steps) on 16 vCPUs, summing to 9.4 min.", "r²SCAN single point, 8 runs (spin-polarised): from 15 s (13 atoms, 1,500 k-points) to 3.5 min (52 atoms, 80 k-points, cell with vacuum) on 16 vCPUs, summing to 17 min.", "r²SCAN single point with band energies, 2 runs (spin-polarised, cell with vacuum): 2.3 min (52 atoms, 80 k-points, bands at 29 k-points) and 3.3 min (78 atoms, 60 k-points, bands at 22 k-points) on 16 vCPUs.", "Together these used 11 vCPU-hours.", "These runs were for 4 cuts of its faces together."]}}